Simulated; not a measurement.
{"formula": "TiMnB", "space_group": "P-62m", "property": "magnetic moments under pressure", "method": {"name": "r²SCAN, from cells of slightly less and more volume with the shape and atoms relaxed, at 0 K", "program": "dft", "known_error": "In our tests of r²SCAN on three strongly magnetic metals, the net moment's fall with pressure was within 12% of the measured one in two of them, but three times too small in YFe₂, and in 29 crystals whose d ln m/d ln V was 1 or more, another meta-GGA found no magnetic order in half, and typically differed by a factor of two in the rest."}, "notes": ["r²SCAN can give V, Cr or Mn moments that are too large, or that the real metal lacks, and may then make it far too soft. In one test, on ten metals in which a third or more of the atoms were of those elements and had at least 1 μB, three bulk moduli were 24 to 43% below the measured ones, and the rest within 18%.", "The remaining notes are on the crystal's structure and ground state.", "r²SCAN can give a metal moments that are too large, or that the real one lacks, and can choose the wrong order."], "structure": {"cell": {"a": 5.968, "c": 3.161}, "sites": [["Ti", "3f", 0.4108, 0, 0], ["Mn", "3g", 0.7551, 0, 0.5], ["B", "1a", 0, 0, 0], ["B", "2d", "1/3", "2/3", 0.5]], "relaxed_in": "r²SCAN", "starting_structure": "a calculated one from the Open Quantum Materials Database"}, "values": {"log_moment_slope_with_log_volume": 2.04, "hydrostatic_bulk_modulus_GPa": 192}, "ground_state": {"method": "r²SCAN", "program": "dft", "energy_above_hull_meV_per_atom": 45, "magnetic_order": "ferromagnetic"}, "notes_on_the_results": {"notes": ["With 2% less and more volume (steps of 0.02 in ln V), and the shape and atoms relaxed, in the same magnetic order, the pressure changes by +4.07 and −3.60 GPa, which is a bulk modulus of 192 GPa. Each 1% of volume changes a by 0.29% and c by 0.42%.", "The integral of the spin density's size, which is 0.97 μB per atom, changes by −3.89% when squeezed and by +4.25% when stretched, so d ln m/d ln V is 2.04. The net moment changes by −0.028 and +0.037 μB per formula unit."]}, "run_times": {"this_property": ["r²SCAN relaxation in a fixed cell, 5 runs (9 atoms, 1,296 k-points, spin-polarised): from 16 s (2 steps) to 26 s (4 steps) on 16 vCPUs (AMD EPYC), summing to 1.8 min."]}}